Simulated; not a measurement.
{"formula": "Na4PbSi2Te6", "space_group": "C2", "property": "relaxed structure and formation energy", "method": {"name": "r²SCAN+rVV10", "program": "our DFT code"}, "notes": ["A learned potential took the relaxation's first steps, and DFT finished it. No distortion of lower symmetry was looked for, except any that an order of spins or orbitals brings, so the crystal may be unstable against one.", "The values with spin–orbit coupling rest on a further run, with no atom moved. All the others leave it out. In our tests on six compounds, our DFT code and VASP differed by 0.01 eV per atom on average in the coupling's effect on the formation energy.", "The hull is built from a list of measured and predicted phases of these elements, in the same method. Most of those were relaxed by a learned potential and then loosely by DFT, which in a few left the potential's cell as it was.", "Without spin–orbit coupling, which lowers free atoms of Tl, Pb, Bi and Po, the cohesive energy is too high.", "A label such as Na1 counts that element's sites, in the structure's order.", "The formation energy is relative to bcc Na, fcc Pb, diamond Si and trigonal Te.", "Our list of phases has no other structure of this formula, so none was compared.", "Without spin–orbit coupling, the gap in r²SCAN+rVV10 of a compound of Pb, Bi or Po can be far wider than the real one, as it is in PbTe and Bi₂Te₃.", "With spin–orbit coupling a gap in r²SCAN+rVV10 is usually too narrow, so it needn't be nearer the real one than the gap without."], "values": {"formation_energy_eV_per_atom": -0.706, "energy_above_hull_meV_per_atom": 0, "cohesive_energy_eV_per_atom": 3.19, "band_gap_eV": 1.78, "gap_is_direct": false, "least_direct_gap_eV": 2.09, "density_g_per_cm3": 4.69, "volume_Å3_per_atom": 30.55, "magnetic_order": "none", "formation_energy_with_spin_orbit_eV_per_atom": -0.686, "band_gap_with_spin_orbit_eV": 1.52, "least_direct_gap_with_spin_orbit_eV": 1.87, "dimensions_of_bonding": 3, "is_polar": true, "nearest_neighbours_Å": {"Si–Si": 2.35, "Si–Te": 2.51, "Na–Te": 3.19, "Pb–Te": 3.25}, "neighbours": {"Na1, Na2, Na3 and Na4": "6 Te at 3.19 to 3.36 Å [NaTe₆ octahedron, angles 80 to 101°]", "Pb": "6 Te (2 at 3.25, 2 at 3.26 and 2 at 3.27 Å) [PbTe₆ octahedron, angles 88 to 95°]", "Si": "1 Si at 2.35 Å and 3 Te (2 at 2.51 and 1 at 2.52 Å) [SiTe₃, with angles of 111°]", "Te1, Te2 and Te3": "1 Si at 2.51 to 2.52 Å, 4 Na at 3.19 to 3.36 Å and 1 Pb at 3.25 to 3.27 Å"}, "shortest_distances_of_other_pairs_Å": {"Na–Si": 3.79}, "lowest_mixture_of_other_formulas": [{"formula": "Na4Si2Te5", "space_group": "P-1", "share_of_atoms": 0.846, "formation_energy_eV_per_atom": -0.73, "structure_is_by_analogy": true}, {"formula": "PbTe", "space_group": "Fm-3m", "share_of_atoms": 0.154, "formation_energy_eV_per_atom": -0.489, "structure_is_from": "the Materials Project"}], "energy_above_that_mixture_meV_per_atom": -13}, "structure": {"cell": {"a": 7.589, "b": 13.13, "c": 8.365, "beta": 107.63}, "sites": [["Na", "2a", 0, 0, 0], ["Na", "2a", 0, 0.3248, 0], ["Na", "2a", 0, 0.6605, 0], ["Na", "2b", 0, 0.4945, 0.5], ["Pb", "2b", 0, 0.1623, 0.5], ["Si", "4c", 0.0482, 0.8285, 0.6473], ["Te", "4c", 0.2344, 0.8297, 0.2562], ["Te", "4c", 0.2359, 0.6696, 0.7431], ["Te", "4c", 0.2411, 0.9852, 0.746]], "relaxed_in": "r²SCAN+rVV10", "before_relaxation": {"source": "a guess, made by putting other elements into another crystal's structure, and relaxing or resizing it with learned potentials", "space_group": "C2", "cell": {"a": 7.617, "b": 13.195, "c": 8.422, "beta": 107.59}, "sites": [["Na", "2a", 0, 0, 0], ["Na", "2a", 0, 0.3282, 0], ["Na", "2a", 0, 0.6608, 0], ["Na", "2b", 0, 0.4961, 0.5], ["Pb", "2b", 0, 0.1645, 0.5], ["Si", "4c", 0.0482, 0.8301, 0.6463], ["Te", "4c", 0.2328, 0.8305, 0.2554], ["Te", "4c", 0.2373, 0.6724, 0.7435], ["Te", "4c", 0.2394, 0.987, 0.745]]}}, "notes_on_the_results": {"notes": ["Through their 6 Te, Na1 to Na3 each share edges with 8 Na, 2 Pb and 2 Si, and corners with 2 Na (Na–Te–Na 174 to 175°), 2 Pb and 2 Si. Through its 6 Te, Na4 shares edges with 6 Na and 3 Pb, and corners with 6 Na (Na–Te–Na 174 to 175°) and 6 Si. Through its 6 Te, Pb shares edges with 9 Na, and corners with 6 Na and 6 Si. Through its 3 Te, Si shares edges with 3 Na, and corners with 6 Na and 3 Pb.", "The relaxed crystal is itself among the listed phases, one built by analogy with a form of Na₄PbSi₂Se₆.", "No moments survive from a start with parallel spins.", "The band gap is indirect, from a point near k = (0.19, 0.18, 0.33) to a point near k = (0.63, 0, 0). The least direct gap lies at the zone-boundary point k = (0, 0, 0.5). Here k is in the reciprocal axes of the conventional cell."], "on_the_method": {"known_error": "On compounds with a large volume per atom in our tests, it missed measured formation enthalpies by 0.06 eV per atom and volumes by 1.7% on average. Its competing phases and elements may have used any of our builds. Put on one zero, their energies agreed within 0.13 meV per atom in nine of ten, but about one magnetic run in fifty ended in another state."}}, "run_times": {"relaxation_and_ground_state": ["The learned potential PET-MAD, first guess at the structure, which DFT may not use (13 atoms): 13 s on 4 vCPUs (Intel Xeon).", "Our DFT code, r²SCAN+rVV10 single point, 2 runs (13 atoms, 3×3×3 k-mesh): 17 s and 23 s (spin-polarised) on 4 vCPUs.", "Our DFT code, r²SCAN+rVV10 single point (13 atoms, 100 k-points): 12 s on 16 vCPUs (AMD EPYC).", "Our DFT code, r²SCAN+rVV10 relaxation (13 atoms, 3×3×3 k-mesh, 5 steps): 10 s on 16 vCPUs (AMD EPYC).", "Our DFT code, r²SCAN+rVV10 single point with band energies, 3 runs (13 atoms, 3×3×3 k-mesh): from 13 s (bands at 74 k-points) to 15 s (bands at 53 k-points) on 16 vCPUs, summing to 41 s.", "Our DFT code, r²SCAN+rVV10+SOC single point with band energies, 2 runs (13 atoms, 3×3×3 k-mesh): 17 s (bands at 13 k-points) and 21 s (with a search for the band edges over many further k-points) on 16 vCPUs.", "Together these used 30 vCPU-minutes."]}}